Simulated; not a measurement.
{"formula": "CrMn2AsN", "space_group": "I-42m", "property": "altermagnetism and spin splitting", "method": {"name": "r²SCAN", "program": "dft", "known_error": "Its classing of a given order agreed with a second analysis for all 137 antiferromagnets in our tests, so it is as sure as the calculated order and structure."}, "notes": ["In the calculated order, spins are opposed in all of the Cr–Mn pairs at 2.84 Å and in all of the Mn–Mn pairs at 2.87 Å. The real crystal's pattern can be another.", "The remaining notes are on the crystal's structure and ground state.", "A non-collinear magnetic order, of which none was calculated, may be lower.", "r²SCAN can give a metal moments that are too large, or that the real one lacks, and can choose the wrong order.", "r²SCAN's large moments on Mn made several metals' volumes over 5% too large in our tests."], "caution": "The crystal's structure or ground state is in some doubt; see the notes after the results.", "values": {"is_altermagnet": false, "largest_spin_moment_within_a_sphere_μB": 3.43, "best_other_order_less_best_altermagnet_meV_per_magnetic_atom": -6.7}, "structure": {"cell": {"a": 5.633, "c": 8.401}, "sites": [["Cr", "4c", 0, 0.5, 0], ["Mn", "8i", 0.2029, 0.2029, 0.2376], ["As", "2a", 0, 0, 0], ["As", "2b", 0, 0, 0.5], ["N", "4d", 0, 0.5, 0.25]], "relaxed_in": "r²SCAN", "starting_structure": "a calculated one, made by putting other elements into a structure from the Materials Project or the Crystallography Open Database and relaxing it with the learned potential PET-OMat"}, "ground_state": {"method": "r²SCAN", "program": "dft", "energy_above_hull_meV_per_atom": 105, "magnetic_order": "antiferromagnetic"}, "notes_on_the_results": {"notes": ["It isn't an altermagnet, since a translation takes one spin's atoms to the other's, which makes the two spins' bands the same at every k-point. Of the orders that were searched, the best altermagnet lies 6.7 meV per Cr or Mn atom higher.", "The remaining notes are on the crystal's structure and ground state.", "The crystal's relaxation began in space group I4/mcm with 10 atoms in the primitive cell, and didn't keep that symmetry.", "Against the structure on which the magnetic orders were first compared, the lowest one's relaxation strains the crystal by up to 2.7% and shifts atoms by up to 0.15 Å."]}}